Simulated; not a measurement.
{"formula": "Cu2O", "space_group": "Pn-3m", "property": "point defect", "of": {"defect": "interstitial Li"}, "method": {"name": "DD-RSH-CAM supercell at one k-point, with the atoms relaxed from where r²SCAN left them after a search in PBEsol, and corrected for its size, with r²SCAN's changes of energy in a larger supercell of 120 atoms", "program": "VASP 6.6.1, with our DFT code for the band gap and the permittivities, and pydefect 0.10.1 for the correction", "known_error": "This sort of defect wasn't checked systematically, but donors' levels deeper than 0.1 eV were 0.4 eV from measured ones on average, and anion vacancies' 0.2 eV; those tests had no larger supercell and no relaxation in the hybrid."}, "notes": ["Charges from +1 to −1 were calculated, in a supercell of 54 atoms whose images lie 9.5 Å apart. There, at one mean-value k-point, away from Γ, VASP relaxed six defect structures with PBEsol, and then, with r²SCAN, the best at each charge that the defect held. A relaxation stops, often at its first step in the second functional, once it is predicted to gain under 4 meV more in the first or 8 meV in the second, and that gain is counted. One that runs out of steps may have up to 50 meV left. The size correction (after Kumagai and Oba) uses a static permittivity of 9.2.", "The remaining notes are on the crystal's structure and ground state.", "r²SCAN binds monovalent Cu in oxides too weakly against divalent Cu and the metal, by about 0.1 eV for each Cu atom in our test against measurement. So it makes Cu₂O unstable against CuO and Cu, though the real one is stable.", "r²SCAN puts Cu's and Ag's filled d levels too high, so such a compound's gap is typically 0.8 to 1.5 eV too narrow, and can close."], "caution": "Some of these results are doubtful; see the notes after them.", "structure": {"origin_choice": 2, "cell": {"a": 4.246}, "sites": [["Cu", "4b", 0, 0, 0], ["O", "2a", 0.25, 0.25, 0.25]], "relaxed_in": "r²SCAN", "starting_structure": "a measured one from the Crystallography Open Database"}, "values": {"stable_charges": null, "transition_levels": null}, "ground_state": {"method": "r²SCAN", "program": "our DFT code", "energy_above_hull_meV_per_atom": 27, "magnetic_order": "none"}, "notes_on_the_results": {"notes": ["VASP then relaxed the perfect cell and three of the defect's structures in DD-RSH-CAM, on the same lattice. The perfect cell's atoms hardly moved. The valence-band top is the perfect cell's highest level, moved by r²SCAN's step from its k-point to the true top, and the gap of 2.4 eV is DD-RSH-CAM's by our DFT code. DD-RSH-CAM's share of exact exchange falls from 100% at short range to 12% at long range, which is the inverse of the crystal's electronic permittivity, and is half way between at 0.4 Å. In our tests DD-RSH-CAM gives Cu₂O its measured gap, but makes those of CuCl, CuBr and CuI 0.5 to 0.8 eV too wide.", "With r²SCAN, VASP also relaxed the states that are stable or nearly so in a larger supercell, of 120 atoms whose images lie 12.7 Å apart, and corrected them likewise. That changed their energies by −0.03 eV at +1, −0.03 eV at 0 and −0.08 eV at −1. DD-RSH-CAM wasn't run in that cell, and its energies at those charges are given the same changes.", "Its levels in DD-RSH-CAM aren't settled, since at a charge of 0 a carrier has a wide orbital, which in so small a cell gains up to 0.3 eV too much by exchange with itself.", "Counting from the valence-band top, the study from r²SCAN's energies, in HSE06's gap of 2.0 eV, has (+1/0) at 1.50 eV. That puts (+1/0) 0.53 eV below HSE06's conduction-band bottom. Not all of that study's levels are settled.", "These further numbers aren't settled. By DD-RSH-CAM's own states, at +1, 0 and −1, (+1/0) lies 0.73 eV below the conduction-band bottom. The energy of so spread an electron depends on the cell. At its one k-point, the perfect crystal's lowest empty level lies 0.43 eV above the conduction-band bottom, and the electron gains up to 0.25 eV by exchange with itself."]}, "run_times": {"this_property": ["Our DFT code, r²SCAN DFPT permittivity and Born charges with their ground state (6 atoms, 500 k-points, 500-point k-mesh for the density and further k-points of its own for the field's response): 26 s on 4 vCPUs (AMD EPYC).", "Our DFT code, RPA@r²SCAN dielectric matrix at one q-point with its ground state (6 atoms, 2×2×2 k-mesh, 687 empty bands, 150 eV screening cutoff): 6 s on 4 vCPUs (AMD EPYC).", "Our DFT code, DD-RSH-CAM single point (6 atoms, 256 k-points): 19 s on 16 vCPUs (AMD EPYC).", "Our DFT code, r²SCAN single point (6 atoms, 108 k-points): 4 s on 4 vCPUs (AMD EPYC).", "Our DFT code, HSE06 single point (6 atoms, 256 k-points): 11 s on 16 vCPUs (AMD EPYC).", "Our DFT code, r²SCAN single point with band energies (6 atoms, 256 k-points, bands at 4 k-points): 6 s on 4 vCPUs (AMD EPYC).", "Our DFT code, r²SCAN DFPT Γ-point phonons, permittivity and Born charges with their ground state (6 atoms, 500 k-points, 500-point k-mesh for the density and further k-points of its own for the field's response): 13 s on 16 vCPUs (AMD EPYC).", "pydefect, finite-size charge corrections, 10 runs: 2 s each on 4 vCPUs, summing to 20 s.", "Its runs, timed or not, include those on the perfect crystal, and the semilocal search for the defect's structures."]}}